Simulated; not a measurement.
{"material": "amorphous SiO₂/largely crystalline HfO₂ with an oxide layer of 50% Be and 50% Y", "family": "dipole layers between amorphous silica and largely crystalline hafnia", "design": {"dopant": "Be", "codopant": "Y", "share": 50}, "added_cations_1e14_per_cm2": {"Be": 3.63, "Y": 3.63}, "method": "Learned potentials made this structure. NEP89 quenched the two films, and PET-MAD relaxed them, and then, with every mass set to 25 u, melted the middle of the stack at 5000 K, held it at 3200 K for 4.5 ps, cooled it to 1400 K in 9 ps and then to 100 K, and relaxed it. r²SCAN at 500 eV (PAW, Γ point, dipole correction) then relaxed it for up to 12 steps, towards 0.12 eV/Å. Atoms tagged 0 stayed where the potentials put them, and those tagged 2 moved as one body. The undoped stacks' and crystalline oxides' values were calculated beforehand in the DFT code, with the same PAW files. A threshold shift is the vacuum step of a blank, which is the same stack with a layer of HfO₂, less this stack's.", "check_against_measurements": "This method missed its check: for six elements, differences between mean shifts were 0.32 V off, where 0.25 was allowed and predicting no change gives 0.44. That supports a large change's direction, and not its size. The other quantities are unchecked. No measured shift was compared for Be. Measured with Y alone, in other stacks: −0.14 V for 0.1 nm of its oxide, and −0.22 V for 0.7 nm (Zheng et al., IEEE Transactions on Electron Devices, 2022).", "limits": "There is no silicon channel, gate metal or fixed charge, and the layer was put at the interface by hand. The potentials have no explicit long-range electrostatics. PET-MAD's energies favour large dipoles more than r²SCAN's do, so it probably exaggerates differences between layers. The slab's free faces can set its gap. The melt's height is fixed by an assumed volume for each oxide, which the added thickness mostly repeats.", "note": "This is one small glass. Its step scatters from glass to glass by 0.6 to 1.2 V, depending on the layer, so only the mean of many is a prediction. A state's shares are as the DFT code divides it among the atoms, and another division would give other shares.", "zero_of_the_shifts": "The blank only adds HfO₂ to HfO₂, which should shift nothing, yet its vacuum step lies 0.26 ± 0.05 V from that of the stack with no layer, for an unknown cause. So the zero of these shifts is unsure by about that much, and those from the blank were mostly more negative than the measured ones. This layer's mean shift is negative from the blank and positive from the stack with no layer, so the calculation doesn't show which way it moves a threshold.", "threshold_shift_of_all_cells_V": {"mean": -0.148, "standard_error": 0.07, "cells": 128, "mean_from_the_stack_with_no_layer": 0.117}, "r2SCAN": {"vacuum_step_hafnia_less_silica_eV": -1.562, "slab_gap_eV": 4.118, "highest_filled_state_shares": {"Si": 0.04, "O": 0.94, "Hf": 0.01, "Y": 0.01, "Be": 0.01}, "lowest_empty_state_shares": {"Si": 0.0, "O": 0.39, "Hf": 0.6, "Y": 0.0, "Be": 0.0}, "threshold_shift_V": -0.27, "largest_force_left_eV_per_angstrom": 0.079, "dopants": {"Be": {"effective_coordination_number": 3.18, "oxygen_bond_angstrom": 1.571, "share_of_its_oxygens_on_Si": 0.46, "share_of_its_oxygens_on_Hf": 0.54}, "Y": {"effective_coordination_number": 5.7, "oxygen_bond_angstrom": 2.294, "share_of_its_oxygens_on_Si": 0.48, "share_of_its_oxygens_on_Hf": 0.71}}, "Si_O_Si_bridges": 41, "oxygens_on_one_Si": 14, "O_O_bonds": 0}, "structure_from_the_learned_potentials": {"cell_angstrom": [10.5, 10.5, 28.0], "elements": "Si O O O O Si O Si O O O O O O O O Si O O O O Si Si O Si Si Si Si O O O O O O O O O Si O O O Si Si O O O Si O Si Si Si Si O O Si O O O O O O O Si Si O O Si Si O Si O O Hf O O O Hf O O Hf O Hf Hf Hf O O O Hf Hf Hf O O O O O O O O O O O Hf O Hf Hf O O O Hf Hf O Hf O Hf O O O O O Hf Hf O O O O O Hf O O O O Hf Hf O Hf O O O O O O O Hf Hf O O O O O Y Y O Be O Y O Be Y O Be Be O", "tags": "111110011001101000000000011101110111111111001001100110110110101100000001212111111121211212121212122122221121111111212222212221112212211122221222111111111111111111", "positions_angstrom": [[2.635, 0.012, 10.92], [5.848, 3.277, 10.908], [8.717, 0.569, 13.845], [2.928, 9.428, 12.078], [4.065, 0.169, 10.16], [8.188, 0.898, 6.662], [1.486, 5.811, 5.013], [2.693, 2.196, 12.85], [0.268, 7.71, 10.813], [5.612, 6.841, 7.01], [10.018, 4.666, 8.272], [8.298, 3.469, 9.899], [0.539, 5.635, 12.203], [2.063, 1.444, 7.633], [8.803, 9.168, 10.175], [3.98, 1.221, 5.684], [5.26, 0.381, 6.255], [0.76, 6.857, 7.328], [5.217, 0.581, 7.856], [10.128, 4.132, 5.766], [8.543, 2.496, 6.989], [6.962, 6.324, 7.808], [1.515, 7.2, 5.922], [6.756, 0.891, 5.85], [4.861, 9.972, 8.964], [3.303, 8.007, 12.733], [9.503, 2.444, 10.366], [7.956, 1.393, 12.649], [9.312, 0.175, 5.688], [2.272, 3.727, 12.568], [7.3, 5.216, 11.802], [2.707, 7.918, 14.255], [3.102, 7.544, 6.136], [0.061, 9.894, 12.269], [4.288, 2.013, 12.902], [2.162, 1.397, 11.548], [6.253, 9.391, 9.586], [0.703, 4.071, 12.529], [1.576, 10.225, 9.736], [10.359, 1.7, 9.173], [6.626, 5.438, 9.209], [7.446, 4.436, 13.273], [1.259, 4.335, 5.726], [4.125, 8.691, 8.271], [1.52, 5.736, 9.641], [7.865, 5.227, 6.943], [2.407, 1.551, 6.003], [8.723, 8.396, 12.707], [1.289, 6.504, 11.057], [0.943, 5.465, 8.149], [9.067, 4.085, 7.021], [7.742, 9.17, 8.982], [6.459, 1.004, 12.372], [0.387, 9.993, 7.552], [9.751, 8.809, 11.43], [3.893, 3.528, 15.222], [1.448, 0.438, 5.307], [8.81, 1.312, 11.274], [6.014, 4.694, 14.021], [7.754, 7.709, 8.241], [10.487, 3.281, 11.328], [8.077, 10.421, 8.007], [6.953, 4.296, 10.369], [5.352, 4.056, 15.412], [0.643, 8.482, 5.37], [5.111, 9.277, 5.931], [0.287, 9.986, 5.929], [4.492, 8.036, 6.814], [2.027, 2.975, 5.269], [0.948, 0.635, 8.553], [1.867, 4.512, 7.229], [2.741, 6.911, 11.682], [8.459, 9.77, 21.449], [6.522, 7.378, 15.371], [4.578, 9.763, 22.935], [5.907, 3.037, 18.612], [10.087, 1.094, 18.736], [0.947, 8.226, 17.675], [5.557, 9.997, 15.202], [4.59, 8.31, 15.45], [6.401, 0.73, 17.773], [4.372, 7.92, 18.797], [0.624, 1.008, 22.546], [1.268, 8.475, 15.68], [7.344, 1.021, 21.165], [0.42, 4.526, 17.144], [8.296, 4.88, 17.2], [5.875, 1.016, 22.559], [7.032, 6.502, 17.361], [3.216, 6.254, 21.454], [9.193, 9.785, 19.311], [1.769, 9.756, 22.973], [5.787, 6.308, 18.929], [4.578, 6.258, 22.936], [2.875, 4.346, 17.737], [1.77, 6.253, 22.973], [8.011, 2.974, 13.144], [7.023, 6.27, 22.987], [1.773, 2.755, 22.972], [3.252, 6.292, 19.329], [4.628, 4.513, 20.971], [0.626, 8.007, 22.55], [4.624, 1.011, 20.974], [0.625, 4.506, 22.549], [1.808, 6.058, 17.539], [2.086, 1.543, 14.225], [4.581, 2.765, 22.928], [3.428, 7.313, 16.944], [7.527, 2.506, 17.283], [9.822, 7.897, 18.832], [0.935, 0.654, 17.265], [4.758, 1.182, 18.822], [2.889, 9.747, 16.012], [9.795, 4.527, 18.817], [9.871, 1.02, 20.962], [3.448, 2.759, 19.418], [9.875, 8.015, 20.966], [4.628, 8.006, 20.977], [9.828, 9.77, 22.92], [5.875, 4.516, 22.561], [8.461, 6.269, 21.454], [5.744, 8.439, 17.446], [7.346, 8.018, 21.169], [7.024, 2.767, 22.981], [7.021, 9.767, 22.978], [8.549, 6.271, 19.317], [4.628, 4.574, 18.758], [3.756, 9.808, 19.256], [2.097, 1.006, 21.158], [9.829, 6.264, 22.927], [8.674, 2.707, 19.12], [8.459, 2.77, 21.45], [3.214, 9.757, 21.456], [0.728, 6.49, 15.694], [9.81, 4.81, 15.486], [0.55, 6.144, 19.088], [9.873, 4.518, 20.965], [2.102, 8.005, 21.164], [7.346, 4.523, 21.17], [2.098, 4.506, 21.159], [10.318, 9.55, 14.956], [9.832, 2.766, 22.922], [5.877, 8.013, 22.563], [3.214, 2.758, 21.451], [4.874, 7.87, 13.206], [8.504, 7.93, 17.271], [8.393, 5.491, 14.099], [5.544, 5.061, 16.71], [3.551, 1.325, 17.278], [7.002, 7.23, 13.245], [4.248, 1.343, 15.128], [6.241, 2.684, 15.717], [2.193, 3.16, 18.538], [9.101, 2.966, 15.911], [10.459, 1.385, 15.209], [8.829, 0.872, 17.108], [9.617, 9.735, 13.516], [7.37, 9.724, 16.51], [0.746, 2.827, 18.992], [5.489, 2.099, 11.889], [2.423, 0.305, 17.064], [0.143, 3.711, 14.013]]}, "structure_after_r2SCAN": {"cell_angstrom": [10.5, 10.5, 28.0], "elements": "Si O O O O Si O Si O O O O O O O O Si O O O O Si Si O Si Si Si Si O O O O O O O O O Si O O O Si Si O O O Si O Si Si Si Si O O Si O O O O O O O Si Si O O Si Si O Si O O Hf O O O Hf O O Hf O Hf Hf Hf O O O Hf Hf Hf O O O O O O O O O O O Hf O Hf Hf O O O Hf Hf O Hf O Hf O O O O O Hf Hf O O O O O Hf O O O O Hf Hf O Hf O O O O O O O Hf Hf O O O O O Y Y O Be O Y O Be Y O Be Be O", "tags": "111110011001101000000000011101110111111111001001100110110110101100000001212111111121211212121212122122221121111111212222212221112212211122221222111111111111111111", "positions_angstrom": [[2.629, 0.067, 10.871], [5.845, 3.288, 10.766], [8.679, 0.596, 13.785], [2.918, 9.531, 12.068], [4.074, 0.202, 10.142], [8.188, 0.898, 6.662], [1.486, 5.811, 5.013], [2.709, 2.31, 12.654], [0.362, 7.819, 10.718], [5.612, 6.841, 7.01], [10.018, 4.666, 8.272], [8.268, 3.434, 9.736], [0.618, 5.774, 12.142], [2.063, 1.444, 7.633], [8.807, 9.179, 10.147], [3.98, 1.221, 5.684], [5.26, 0.381, 6.255], [0.76, 6.857, 7.328], [5.217, 0.581, 7.856], [10.128, 4.132, 5.766], [8.543, 2.496, 6.989], [6.962, 6.324, 7.808], [1.515, 7.2, 5.922], [6.756, 0.891, 5.85], [4.861, 9.972, 8.964], [3.402, 8.086, 12.584], [9.503, 2.494, 10.28], [7.953, 1.437, 12.577], [9.312, 0.175, 5.688], [2.313, 3.833, 12.308], [7.4, 5.218, 11.61], [2.853, 7.934, 14.106], [3.102, 7.544, 6.136], [0.089, 10.026, 12.153], [4.292, 2.083, 12.662], [2.118, 1.48, 11.398], [6.252, 9.385, 9.586], [0.748, 4.187, 12.354], [1.593, 10.2, 9.697], [10.371, 1.712, 9.136], [6.575, 5.443, 9.151], [7.533, 4.51, 13.102], [1.259, 4.335, 5.726], [4.125, 8.691, 8.271], [1.554, 5.747, 9.613], [7.865, 5.227, 6.943], [2.407, 1.551, 6.003], [8.848, 8.451, 12.659], [1.367, 6.605, 10.97], [0.943, 5.465, 8.149], [9.067, 4.085, 7.021], [7.738, 9.172, 8.966], [6.466, 1.041, 12.259], [0.387, 9.993, 7.552], [9.824, 8.883, 11.355], [3.988, 3.684, 14.939], [1.448, 0.438, 5.307], [8.855, 1.378, 11.236], [6.101, 4.877, 13.802], [7.754, 7.709, 8.241], [10.439, 3.45, 11.181], [8.077, 10.421, 8.007], [6.96, 4.286, 10.245], [5.436, 4.217, 15.18], [0.643, 8.482, 5.37], [5.111, 9.277, 5.931], [0.287, 9.986, 5.929], [4.492, 8.036, 6.814], [2.027, 2.975, 5.269], [0.948, 0.635, 8.553], [1.867, 4.512, 7.229], [2.848, 7.016, 11.51], [8.615, 9.955, 21.16], [6.655, 7.514, 15.121], [4.734, 9.948, 22.646], [6.043, 3.208, 18.343], [10.234, 1.27, 18.47], [1.106, 8.405, 17.435], [5.687, 10.154, 14.948], [4.726, 8.47, 15.218], [6.552, 0.892, 17.488], [4.52, 8.095, 18.514], [0.78, 1.193, 22.257], [1.404, 8.636, 15.453], [7.5, 1.206, 20.877], [0.575, 4.683, 16.885], [8.452, 5.101, 16.92], [6.031, 1.201, 22.27], [7.167, 6.689, 17.097], [3.372, 6.439, 21.166], [9.338, 9.963, 19.036], [1.925, 9.941, 22.684], [5.921, 6.486, 18.663], [4.734, 6.442, 22.648], [3.018, 4.514, 17.464], [1.926, 6.438, 22.685], [8.014, 3.016, 13.058], [7.179, 6.454, 22.698], [1.929, 2.94, 22.684], [3.388, 6.467, 19.051], [4.784, 4.698, 20.682], [0.782, 8.192, 22.261], [4.78, 1.196, 20.685], [0.781, 4.691, 22.26], [1.947, 6.22, 17.287], [2.151, 1.692, 14.055], [4.737, 2.95, 22.639], [3.567, 7.489, 16.703], [7.651, 2.65, 17.031], [9.954, 8.078, 18.544], [1.101, 0.816, 17.031], [4.908, 1.354, 18.537], [3.036, 9.913, 15.733], [9.932, 4.703, 18.534], [10.027, 1.205, 20.673], [3.592, 2.926, 19.134], [10.031, 8.2, 20.677], [4.784, 8.191, 20.688], [9.984, 9.955, 22.631], [6.031, 4.701, 22.272], [8.617, 6.454, 21.166], [5.896, 8.62, 17.174], [7.502, 8.203, 20.88], [7.18, 2.952, 22.692], [7.177, 9.952, 22.69], [8.682, 6.461, 19.036], [4.767, 4.75, 18.481], [3.9, 9.988, 18.97], [2.253, 1.191, 20.869], [9.985, 6.449, 22.639], [8.814, 2.888, 18.844], [8.615, 2.955, 21.162], [3.37, 9.942, 21.167], [0.819, 6.668, 15.458], [9.939, 4.99, 15.258], [0.675, 6.32, 18.811], [10.029, 4.703, 20.676], [2.258, 8.19, 20.876], [7.502, 4.708, 20.882], [2.254, 4.69, 20.871], [10.428, 9.702, 14.801], [9.988, 2.951, 22.633], [6.033, 8.198, 22.275], [3.37, 2.943, 21.162], [4.989, 8.001, 12.974], [8.638, 8.118, 16.99], [8.501, 5.577, 13.872], [5.654, 5.227, 16.464], [3.701, 1.494, 17.003], [7.08, 7.288, 13.029], [4.384, 1.484, 14.862], [6.342, 2.858, 15.474], [2.341, 3.316, 18.246], [9.21, 3.139, 15.713], [10.559, 1.542, 15.024], [8.988, 1.028, 16.852], [9.666, 9.826, 13.411], [7.547, 9.904, 16.166], [0.896, 3.006, 18.723], [5.507, 2.109, 11.701], [2.58, 0.468, 16.792], [0.231, 3.787, 13.836]]}, "run_times": ["melt and quench of 2 cells with the learned potential PET-MAD, 64 runs (162 atoms): 2,547 to 5,842 s each on 4 vCPUs (AMD EPYC, Intel Xeon).", "r²SCAN relaxation, 128 runs (162 atoms): 96 to 943 s each on 16 vCPUs (AMD EPYC, Intel Xeon).", "HSE06 single point, 4 runs (162 atoms): 410 to 901 s each on 16 vCPUs (AMD EPYC, Intel Xeon)."]}